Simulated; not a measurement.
{"formula": "Bi4O5Br2", "space_group": "P2_1", "property": "orbital make-up of the electronic states", "method": {"name": "r²SCAN, with Löwdin's projections of the states", "program": "our DFT code", "known_error": "In our tests on 61 crystals, our DFT code and VASP agreed within 0.05 eV on a centre and 1 point on a share nine times in ten, but another choice of orbitals often changes a share by 10 to 60% of itself, and typically moves a centre by 0.1 eV, or by 0.3 for an early metal's d and 0.7 for a metal's p."}, "notes": ["Our DFT code projects the states on free atoms' orbitals, made orthogonal by Löwdin's method, and our own script averages over energy, so counts and shares are approximate.", "A shell's centre is the mean energy of the middle 80% of its filled states, over all its element's atoms, and its marks are the means around their 10% and 90% points. Its count includes its share of the bonds, so a formally empty shell has one too.", "What a shell has below the lowest energy that is counted, as in the 2s bands of N, O and F, is left out, so its count can be short.", "Energies are from the valence-band top, and states are counted down to −12 eV, or −17 for Bi 6s. A shell may have gaps between its marks, so its centre is a mean and needn't be a level. Weight in a distant band can pull a mark far out, and the centre too.", "The shares of the highest filled and the lowest empty state are means over any states that are degenerate with them. Those within 0.3 eV can differ, since a flatter band nearby can outweigh that state.", "The rest of the states lies in shells that aren't named, such as most elements' outer s, or in no orbital, as between the atoms.", "These states are calculated without spin–orbit coupling, which would split Bi 6p and Br 4p.", "The remaining notes are on the crystal's structure and ground state.", "With spin–orbit coupling a gap in r²SCAN is usually too narrow, so it needn't be nearer the real one than the gap without."], "caution": "The crystal's structure or ground state is in some doubt; see the notes after the results.", "structure": {"cell": {"a": 10.986, "b": 5.661, "c": 14.647, "beta": 98.23}, "sites": [["Bi", "2a", 0.0659, 0, 0.2185], ["Bi", "2a", 0.0961, 0.0262, 0.9558], ["Bi", "2a", 0.144, 0.9175, 0.6964], ["Bi", "2a", 0.2241, 0.4384, 0.3707], ["Bi", "2a", 0.2341, 0.4694, 0.1156], ["Bi", "2a", 0.288, 0.42, 0.849], ["Bi", "2a", 0.4074, 0.9293, 0.2937], ["Bi", "2a", 0.4226, 0.9269, 0.5428], ["O", "2a", 0.0423, 0.3701, 0.2907], ["O", "2a", 0.0772, 0.7065, 0.0898], ["O", "2a", 0.0805, 0.205, 0.0955], ["O", "2a", 0.1517, 0.1658, 0.804], ["O", "2a", 0.1526, 0.668, 0.8041], ["O", "2a", 0.1946, 0.3809, 0.964], ["O", "2a", 0.2481, 0.6905, 0.2635], ["O", "2a", 0.252, 0.1778, 0.2601], ["O", "2a", 0.4238, 0.686, 0.4204], ["O", "2a", 0.4219, 0.1674, 0.4198], ["Br", "2a", 0.1143, 0.9008, 0.4449], ["Br", "2a", 0.2835, 0.4218, 0.6188], ["Br", "2a", 0.3732, 0.9064, 0.0552], ["Br", "2a", 0.4484, 0.9228, 0.7741]], "relaxed_in": "r²SCAN", "starting_structure": "a measured one from the Crystallography Open Database"}, "values": {"filled_shells": {"Bi 6s": {"electrons_per_atom": 1.7, "centre_eV": -8.06, "lower_mark_eV": -9.9, "upper_mark_eV": -0.9}, "Bi 6p": {"electrons_per_atom": 1.4, "centre_eV": -3.14, "lower_mark_eV": -4.5, "upper_mark_eV": -1.2}, "O 2p": {"electrons_per_atom": 5.0, "centre_eV": -2.32, "lower_mark_eV": -5.6, "upper_mark_eV": -0.6}, "Br 4p": {"electrons_per_atom": 5.6, "centre_eV": -1.04, "lower_mark_eV": -2.7, "upper_mark_eV": -0.3}}, "shares_within_0.3_eV_of_the_valence_band_top_percent": {"O 2p": 45, "Br 4p": 36, "Bi 6s": 13, "Bi 6p": 4, "the rest": 1}, "shares_within_0.3_eV_of_the_conduction_band_bottom_percent": {"Bi 6p": 72, "O 2p": 7, "Br 4p": 3, "Bi 6s": 2, "the rest": 16}, "shares_of_the_highest_filled_state_percent": {"O 2p": 47, "Br 4p": 32, "Bi 6s": 16, "Bi 6p": 4, "the rest": 1}, "shares_of_the_lowest_empty_state_percent": {"Bi 6p": 74, "O 2p": 6, "Br 4p": 1, "Bi 6s": 1, "the rest": 19}}, "ground_state": {"method": "r²SCAN", "program": "our DFT code", "energy_above_hull_meV_per_atom": 0, "magnetic_order": "none"}, "notes_on_the_results": {"notes": ["The remaining notes are on the crystal's structure and ground state.", "The ground state's band edges weren't searched for again with spin–orbit coupling, so its gap with that may be too wide.", "Without spin–orbit coupling, a wide gap in r²SCAN of an oxide of Bi is typically within about 10% of the measured edge of absorption."]}, "run_times": {"this_property": ["Our DFT code, r²SCAN single point with density of states (44 atoms, 45 k-points, 200-point k-mesh for the density of states): 5.6 min on 16 vCPUs (AMD EPYC)."]}}